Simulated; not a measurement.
{"formula": "ScRh6Ir", "space_group": "P4/mmm", "property": "Bader charges", "method": {"name": "r²SCAN, with Bader's analysis of the density", "program": "our DFT code", "known_error": "In our tests on over 100 crystals, our DFT code's and VASP's mean charges of an element differed by 0.01 e in the median, and by about 0.3 e at most, in perchlorates, where our DFT code's match a calculation with all the electrons."}, "notes": ["A Bader charge is not an oxidation state: in a salt it's usually smaller, and in an alloy it also counts how the atoms share the space.", "Our own script averages the atoms' charges, and gives any maximum of the density on a bond between two like atoms of a non-metal or metalloid to those atoms.", "Electrons between the atoms, as in an electride, count as an atom's unless the density has a maximum there.", "The values leave out spin–orbit coupling."], "values": {"mean_charges_e": {"Sc": 1.59, "Rh": -0.24, "Ir": -0.14}, "mean_basin_volumes_Å3": {"Sc": 9.2, "Rh": 15.0, "Ir": 15.4}}, "structure": {"cell": {"a": 5.432, "c": 3.884}, "sites": [["Sc", "1a", 0, 0, 0], ["Rh", "2f", 0, 0.5, 0], ["Rh", "4k", 0.2573, 0.2573, 0.5], ["Ir", "1c", 0.5, 0.5, 0]], "relaxed_in": "r²SCAN", "starting_structure": "a calculated one from the Alexandria database"}, "ground_state": {"method": "r²SCAN", "program": "our DFT code", "energy_above_hull_meV_per_atom": 86, "magnetic_order": "none"}, "notes_on_the_results": {"notes": ["The remaining notes are on the crystal's structure and ground state.", "The crystal lies 86 meV per atom above another structure of this formula, one from OQMD in space group Fm-3m."]}, "run_times": {"this_property": ["Our DFT code, r²SCAN single point with Bader charges (8 atoms, 784 k-points): 39 s on 4 vCPUs (Intel Xeon)."]}}